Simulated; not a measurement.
{"material": "amorphous SiO₂/largely crystalline HfO₂ with an oxide layer of 75% Ga and 25% C", "family": "dipole layers between amorphous silica and largely crystalline hafnia", "design": {"dopant": "C", "codopant": "Ga", "share": 75}, "added_cations_1e14_per_cm2": {"C": 1.81, "Ga": 5.44}, "method": "Learned potentials made this structure. NEP89 quenched the two films, and PET-MAD relaxed them, and then, with every mass set to 25 u, melted the middle of the stack at 5000 K, held it at 3200 K for 4.5 ps, cooled it to 1400 K in 9 ps and then to 100 K, and relaxed it. r²SCAN at 500 eV (PAW, Γ point, dipole correction) then relaxed it for up to 12 steps, towards 0.12 eV/Å. Atoms tagged 0 stayed where the potentials put them, and those tagged 2 moved as one body. The undoped stacks' and crystalline oxides' values were calculated beforehand in the DFT code, with the same PAW files. A threshold shift is the vacuum step of a blank, which is the same stack with a layer of HfO₂, less this stack's. In trials with C alone, no chain of bonds joined the silica to the hafnia in 12 of 16 cells. The shift of such a cell is that of two separate faces with the oxide between them, and not of a bonded gate stack. About half of the carbon was free CO₂.", "check_against_measurements": "This method missed its check: for six elements, differences between mean shifts were 0.32 V off, where 0.25 was allowed and predicting no change gives 0.44. That supports a large change's direction, and not its size. The other quantities are unchecked. No measured shift was compared for C. No measured shift was compared for Ga.", "limits": "There is no silicon channel, gate metal or fixed charge, and the layer was put at the interface by hand. The potentials have no explicit long-range electrostatics. PET-MAD's energies favour large dipoles more than r²SCAN's do, so it probably exaggerates differences between layers. The slab's free faces can set its gap. The melt's height is fixed by an assumed volume for each oxide, which the added thickness mostly repeats.", "note": "This is one small glass. Its step scatters from glass to glass by 0.6 to 1.2 V, depending on the layer, so only the mean of many is a prediction. A state's shares are as the DFT code divides it among the atoms, and another division would give other shares.", "zero_of_the_shifts": "The blank only adds HfO₂ to HfO₂, which should shift nothing, yet its vacuum step lies 0.26 ± 0.05 V from that of the stack with no layer, for an unknown cause. So the zero of these shifts is unsure by about that much, and those from the blank were mostly more negative than the measured ones.", "threshold_shift_of_all_cells_V": {"mean": 0.051, "standard_error": 0.082, "cells": 126, "mean_from_the_stack_with_no_layer": 0.314}, "r2SCAN": {"vacuum_step_hafnia_less_silica_eV": -2.591, "slab_gap_eV": 2.188, "highest_filled_state_shares": {"O": 0.93, "Si": 0.07, "Hf": 0.0, "Ga": 0.0, "C": 0.0}, "lowest_empty_state_shares": {"O": 0.43, "Si": 0.0, "Hf": 0.54, "Ga": 0.02, "C": 0.0}, "threshold_shift_V": 1.006, "largest_force_left_eV_per_angstrom": 0.108, "dopants": {"C": {"effective_coordination_number": 2.93, "oxygen_bond_angstrom": 1.276, "share_of_its_oxygens_on_Si": 0.0, "share_of_its_oxygens_on_Hf": 0.5}, "Ga": {"effective_coordination_number": 4.4, "oxygen_bond_angstrom": 1.884, "share_of_its_oxygens_on_Si": 0.17, "share_of_its_oxygens_on_Hf": 0.67}}, "Si_O_Si_bridges": 44, "oxygens_on_one_Si": 7, "O_O_bonds": 0}, "structure_from_the_learned_potentials": {"cell_angstrom": [10.5, 10.5, 29.0], "elements": "O O Si O O O O Si O O O Si O O O Si O Si Si O O O O O O O Si O Si Si O O O Si O O Si O Si O Si O O O O Si O O Si O Si O O O O Si O O Si O O Si Si O O Si Si O Si Si O O O Hf O Hf O Hf Hf Hf Hf Hf O O O O O Hf O O O O O O O Hf O Hf O Hf O Hf O O Hf O Hf O Hf O O O Hf O O O O Hf O O O O O Hf O Hf Hf O O O Hf O Hf O O O O Hf O Hf O O O O Ga O O C O O O Ga Ga O O O O O O O Ga Ga O Ga C", "tags": "011101100111100111110100110110010101000001100110000011000111101100001101111222121222221211121211222122211122121111222122121211211211111122222121111111111111111111111", "positions_angstrom": [[8.967, 6.445, 8.324], [8.789, 0.36, 10.929], [2.181, 2.681, 11.799], [4.927, 6.846, 9.848], [9.405, 0.626, 8.21], [8.115, 6.438, 12.575], [9.27, 5.062, 10.482], [9.169, 3.607, 6.455], [5.308, 5.463, 5.496], [7.876, 3.389, 14.954], [8.105, 9.131, 12.718], [7.444, 7.812, 12.008], [3.313, 6.963, 12.05], [7.286, 8.563, 8.087], [1.901, 3.538, 7.737], [0.555, 1.448, 14.217], [0.678, 0.339, 10.197], [2.033, 4.335, 9.141], [9.713, 10.42, 9.653], [2.857, 9.508, 9.865], [4.008, 9.13, 7.576], [3.615, 4.708, 9.287], [6.119, 5.39, 7.929], [0.86, 5.498, 8.997], [5.335, 0.012, 11.642], [7.595, 1.312, 13.138], [3.455, 10.267, 8.572], [8.297, 3.757, 12.416], [1.977, 10.287, 10.966], [6.698, 5.622, 6.377], [3.082, 10.198, 5.414], [1.685, 9.448, 12.272], [2.336, 0.606, 7.748], [8.607, 0.189, 12.561], [7.866, 4.524, 6.03], [1.081, 2.298, 12.898], [9.377, 0.523, 6.583], [7.292, 7.122, 6.021], [1.704, 3.716, 6.134], [3.676, 7.601, 5.281], [1.979, 0.696, 6.153], [9.911, 0.475, 13.536], [5.85, 7.694, 12.217], [3.804, 6.419, 7.461], [4.608, 0.813, 9.095], [4.925, 3.664, 12.096], [5.142, 2.674, 10.817], [8.884, 2.026, 6.13], [8.414, 7.812, 8.998], [9.402, 3.874, 8.04], [4.685, 5.792, 8.652], [0.396, 0.261, 6.005], [1.654, 3.437, 10.46], [3.359, 3.502, 12.517], [2.661, 4.949, 5.571], [9.754, 5.168, 8.945], [0.123, 4.007, 5.772], [10.358, 5.393, 12.949], [7.432, 2.891, 13.468], [5.267, 5.181, 11.749], [7.722, 7.664, 10.426], [7.172, 8.71, 6.453], [9.014, 5.164, 12.077], [2.871, 1.222, 11.243], [8.358, 9.813, 6.084], [4.127, 9.036, 5.96], [3.829, 6.07, 5.878], [2.122, 2.226, 5.577], [4.789, 6.715, 11.48], [4.798, 1.091, 10.702], [5.762, 9.239, 5.788], [9.663, 8.831, 9.286], [7.69, 1.519, 19.799], [6.553, 10.176, 16.704], [10.308, 4.188, 20.052], [3.839, 9.311, 22.184], [0.337, 5.43, 23.664], [2.086, 1.474, 23.288], [5.586, 8.401, 19.38], [7.334, 4.067, 22.194], [5.813, 5.098, 19.299], [2.087, 6.726, 23.292], [9.077, 5.477, 21.713], [7.339, 7.874, 23.719], [9.075, 0.226, 21.701], [0.337, 7.872, 23.715], [2.476, 1.763, 17.63], [0.336, 4.064, 22.19], [3.582, 1.668, 19.882], [1.77, 4.187, 18.281], [7.576, 4.24, 20.077], [5.59, 8.196, 21.904], [0.188, 2.459, 15.471], [2.086, 5.476, 21.709], [0.679, 5.218, 15.764], [0.684, 8.212, 18.436], [7.334, 2.622, 23.717], [7.336, 9.313, 22.185], [9.083, 2.95, 21.901], [7.019, 3.248, 16.696], [9.086, 8.196, 21.901], [0.335, 9.312, 22.186], [7.331, 0.18, 23.659], [5.56, 2.982, 18.632], [7.931, 6.853, 17.169], [9.238, 7.977, 18.432], [9.082, 1.476, 23.287], [5.585, 2.95, 21.903], [1.83, 0.622, 19.503], [5.588, 5.478, 21.711], [3.838, 4.317, 20.041], [6.284, 1.519, 16.292], [0.144, 3.756, 17.023], [5.858, 3.194, 13.307], [3.838, 0.177, 23.658], [2.088, 2.947, 21.898], [0.337, 2.62, 23.71], [8.895, 10.395, 19.4], [5.584, 0.227, 21.699], [3.837, 7.871, 23.715], [6.743, 5.214, 17.435], [2.087, 8.197, 21.9], [7.183, 6.696, 19.512], [5.588, 6.726, 23.297], [1.386, 7.371, 14.511], [2.508, 5.764, 19.364], [5.584, 1.472, 23.288], [9.441, 5.467, 17.823], [3.911, 9.32, 20.109], [0.328, 0.179, 23.657], [5.612, 1.283, 19.821], [5.845, 9.293, 14.908], [9.216, 5.972, 19.74], [5.568, 10.394, 18.461], [4.06, 4.845, 17.562], [10.479, 1.454, 19.43], [7.333, 5.43, 23.675], [9.085, 6.727, 23.297], [3.833, 2.619, 23.717], [3.837, 4.063, 22.191], [2.084, 0.224, 21.705], [0.718, 6.747, 19.818], [3.836, 5.429, 23.666], [0.374, 9.508, 19.997], [2.48, 8.098, 13.151], [8.841, 2.988, 17.702], [6.357, 8.16, 17.444], [4.587, 9.348, 15.054], [5.138, 3.97, 15.832], [3.74, 5.628, 15.48], [7.296, 9.351, 20.128], [9.011, 2.884, 19.622], [2.124, 6.377, 15.891], [8.859, 6.987, 15.475], [1.696, 9.882, 17.823], [3.751, 8.713, 14.388], [4.42, 6.701, 19.364], [2.097, 6.99, 17.632], [4.196, 10.077, 16.106], [1.72, 0.483, 14.821], [2.504, 0.376, 16.406], [3.5, 3.078, 18.518], [8.369, 10.337, 17.518], [10.231, 6.313, 14.482], [4.336, 4.8, 16.273]]}, "structure_after_r2SCAN": {"cell_angstrom": [10.5, 10.5, 29.0], "elements": "O O Si O O O O Si O O O Si O O O Si O Si Si O O O O O O O Si O Si Si O O O Si O O Si O Si O Si O O O O Si O O Si O Si O O O O Si O O Si O O Si Si O O Si Si O Si Si O O O Hf O Hf O Hf Hf Hf Hf Hf O O O O O Hf O O O O O O O Hf O Hf O Hf O Hf O O Hf O Hf O Hf O O O Hf O O O O Hf O O O O O Hf O Hf Hf O O O Hf O Hf O O O O Hf O Hf O O O O Ga O O C O O O Ga Ga O O O O O O O Ga Ga O Ga C", "tags": "011101100111100111110100110110010101000001100110000011000111101100001101111222121222221211121211222122211122121111222122121211211211111122222121111111111111111111111", "positions_angstrom": [[8.967, 6.445, 8.324], [8.739, 0.264, 10.872], [2.177, 2.601, 11.747], [4.965, 6.836, 9.838], [9.405, 0.626, 8.21], [8.113, 6.317, 12.555], [9.23, 5.006, 10.44], [9.169, 3.607, 6.455], [5.308, 5.463, 5.496], [7.93, 3.227, 14.824], [8.084, 9.006, 12.698], [7.426, 7.691, 11.991], [3.27, 6.819, 11.928], [7.286, 8.563, 8.087], [1.901, 3.538, 7.737], [0.595, 1.181, 14.068], [0.66, 0.309, 10.214], [2.031, 4.331, 9.135], [9.713, 10.39, 9.622], [2.846, 9.463, 9.832], [4.008, 9.13, 7.576], [3.606, 4.722, 9.301], [6.119, 5.39, 7.929], [0.86, 5.498, 8.997], [5.313, -0.056, 11.642], [7.583, 1.179, 13.073], [3.455, 10.267, 8.572], [8.209, 3.622, 12.262], [1.966, 10.22, 10.935], [6.698, 5.622, 6.377], [3.082, 10.198, 5.414], [1.668, 9.326, 12.208], [2.336, 0.606, 7.748], [8.571, 0.051, 12.484], [7.866, 4.524, 6.03], [1.074, 2.126, 12.81], [9.377, 0.523, 6.583], [7.292, 7.122, 6.021], [1.704, 3.716, 6.134], [3.676, 7.601, 5.281], [1.979, 0.696, 6.153], [9.903, 0.275, 13.426], [5.837, 7.577, 12.215], [3.804, 6.419, 7.461], [4.608, 0.813, 9.095], [4.894, 3.59, 12.078], [5.112, 2.61, 10.809], [8.884, 2.026, 6.13], [8.414, 7.812, 8.998], [9.402, 3.874, 8.04], [4.685, 5.792, 8.652], [0.396, 0.261, 6.005], [1.66, 3.386, 10.43], [3.328, 3.425, 12.511], [2.661, 4.949, 5.571], [9.754, 5.168, 8.945], [0.123, 4.007, 5.772], [10.335, 5.123, 12.852], [7.41, 2.754, 13.35], [5.257, 5.097, 11.727], [7.726, 7.606, 10.419], [7.172, 8.71, 6.453], [8.959, 5.026, 12.014], [2.883, 1.143, 11.216], [8.358, 9.813, 6.084], [4.127, 9.036, 5.96], [3.829, 6.07, 5.878], [2.122, 2.226, 5.577], [4.782, 6.625, 11.442], [4.781, 1.025, 10.707], [5.762, 9.239, 5.788], [9.682, 8.803, 9.271], [7.78, 1.005, 19.56], [6.657, 9.748, 16.459], [10.365, 3.689, 19.765], [3.92, 8.781, 21.914], [0.418, 4.9, 23.394], [2.167, 0.945, 23.017], [5.646, 7.937, 19.113], [7.416, 3.537, 21.924], [5.876, 4.622, 19.065], [2.168, 6.197, 23.022], [9.158, 4.948, 21.442], [7.42, 7.345, 23.448], [9.156, -0.303, 21.431], [0.418, 7.343, 23.444], [2.617, 1.232, 17.465], [0.418, 3.534, 21.919], [3.681, 1.183, 19.697], [1.837, 3.695, 18.05], [7.633, 3.734, 19.828], [5.671, 7.667, 21.633], [0.259, 2.121, 15.366], [2.167, 4.946, 21.438], [0.748, 4.89, 15.605], [0.737, 7.714, 18.139], [7.415, 2.092, 23.446], [7.417, 8.783, 21.914], [9.164, 2.421, 21.63], [7.091, 2.804, 16.521], [9.167, 7.667, 21.63], [0.417, 8.782, 21.915], [7.412, -0.35, 23.388], [5.644, 2.496, 18.39], [7.931, 6.424, 16.969], [9.284, 7.505, 18.247], [9.164, 0.946, 23.016], [5.666, 2.42, 21.632], [1.949, 0.103, 19.244], [5.669, 4.949, 21.44], [3.914, 3.823, 19.799], [6.481, 1.068, 15.973], [0.176, 3.416, 16.86], [5.841, 3.091, 13.266], [3.919, -0.353, 23.387], [2.169, 2.418, 21.627], [0.418, 2.09, 23.439], [8.998, 9.869, 19.14], [5.665, -0.302, 21.428], [3.918, 7.342, 23.444], [6.737, 4.774, 17.191], [2.168, 7.668, 21.63], [7.253, 6.216, 19.256], [5.669, 6.196, 23.027], [1.419, 7.078, 14.381], [2.598, 5.289, 19.082], [5.666, 0.943, 23.017], [9.432, 5.019, 17.576], [3.957, 8.847, 19.83], [0.41, -0.35, 23.387], [5.704, 0.812, 19.59], [5.884, 8.838, 14.708], [9.283, 5.506, 19.497], [5.661, 9.959, 18.211], [4.09, 4.385, 17.38], [10.573, 0.924, 19.206], [7.415, 4.9, 23.404], [9.167, 6.198, 23.026], [3.915, 2.09, 23.446], [3.918, 3.534, 21.921], [2.165, -0.305, 21.434], [0.795, 6.242, 19.52], [3.918, 4.9, 23.396], [0.486, 8.973, 19.729], [2.433, 7.936, 13.029], [8.894, 2.515, 17.49], [6.369, 7.719, 17.198], [4.639, 8.942, 14.894], [5.091, 3.356, 15.716], [3.831, 5.114, 15.264], [7.37, 8.852, 19.867], [9.093, 2.361, 19.373], [2.258, 5.978, 15.621], [8.944, 6.727, 15.361], [1.731, 9.39, 17.528], [3.759, 8.244, 14.337], [4.51, 6.226, 19.143], [2.226, 6.539, 17.39], [4.287, 9.761, 15.877], [1.769, 0.183, 14.597], [2.548, -0.063, 16.162], [3.592, 2.583, 18.306], [8.473, 9.836, 17.267], [10.289, 6.029, 14.377], [4.358, 4.273, 16.092]]}, "run_times": ["melt and quench of 2 cells with the learned potential PET-MAD, 64 runs (165 atoms): 2,053 to 5,381 s each on 4 vCPUs (AMD EPYC, Intel Xeon).", "r²SCAN relaxation, 126 runs (165 atoms): 139 to 1,157 s each on 16 vCPUs (AMD EPYC, Intel Xeon).", "HSE06 single point, 4 runs (165 atoms): 400 to 751 s each on 16 vCPUs (AMD EPYC, Intel Xeon)."]}